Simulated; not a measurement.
{"formula": "ErCrO4", "space_group": "I4_1/a", "property": "Bader charges", "method": {"name": "r²SCAN+U (U = 1 eV on Cr), with Bader's analysis of the density", "program": "our DFT code", "known_error": "In our tests on ten compounds of lanthanides with 4f in the core, our DFT code's charge on the lanthanide was 0.03 to 0.08 e higher than VASP's, and no other element's differed by more."}, "notes": ["A Bader charge is not an oxidation state: in a salt it's usually smaller, and in an alloy it also counts how the atoms share the space.", "Our own script averages the atoms' charges, and gives any maximum of the density on a bond between two like atoms of a non-metal or metalloid to those atoms.", "The remaining notes are on the crystal's structure and ground state.", "A real form can lie above another if it is made at high pressure or temperature. DFT can also misrank two forms, as r²SCAN puts rutile above anatase, and hcp Co above bcc.", "Er is calculated as trivalent, with its 4f electrons held in the core, so their moment and levels are left out. Its PAW file is pslibrary's, regenerated with an added f projector that was set by agreement with VASP.", "r²SCAN+U can choose the wrong magnetic order, or give one to a crystal that really has none."], "caution": "The crystal's structure or ground state is in some doubt; see the notes after the results.", "structure": {"origin_choice": 2, "cell": {"a": 4.963, "c": 11.11}, "sites": [["Er", "4a", 0, 0.25, 0.125], ["Cr", "4b", 0, 0.25, 0.625], ["O", "16f", 0.1458, 0.0085, 0.297]], "relaxed_in": "r²SCAN+U (U = 1 eV on Cr)", "starting_structure": "a calculated one from the Materials Project"}, "values": {"mean_charges_e": {"Er": 2.28, "Cr": 2.15, "O": -1.11}, "mean_basin_volumes_Å3": {"Er": 12.1, "Cr": 7.1, "O": 12.3}}, "ground_state": {"method": "r²SCAN+U", "program": "our DFT code", "energy_above_hull_meV_per_atom": 10, "magnetic_order_without_4f_moments": "antiferromagnetic", "kind_of_order_is_decided_in_this_method": false}, "notes_on_the_results": {"notes": ["The remaining notes are on the crystal's structure and ground state.", "The crystal lies 10 meV per atom above another structure of this formula, one from the Materials Project in space group I4_1/amd.", "The magnetic order is undecided, since the lowest states are too close to rank with confidence.", "The gap depends on the order: in r²SCAN+U and on the same k-points, another state, with a net moment of 1.0 μB per formula unit, has a gap that is 0.31 eV narrower.", "In our tests on oxides of tetravalent or pentavalent Cr, so narrow a gap in r²SCAN with a U was typically a quarter of HSE06's. So it may be several times too narrow, though the only one that we could set against measurement was too wide."]}, "run_times": {"this_property": ["Our DFT code, r²SCAN+U single point with Bader charges (12 atoms, 288 k-points, spin-polarised): 56 s on 4 vCPUs (AMD EPYC)."]}}